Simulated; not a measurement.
{"formula": "Ni2InAs", "space_group": "Pbcm", "property": "relaxed structure and formation energy", "method": {"name": "r²SCAN", "program": "dft", "known_error": "On compounds other than oxides and halides in our tests, it missed measured formation enthalpies by 0.06 eV per atom and volumes by 1.6% on average. Its competing phases and elements may have used any of our builds. Put on one zero, their energies agreed within 0.13 meV per atom in nine of ten, but about one magnetic run in fifty ended in another state."}, "notes": ["The hull is built from a list of measured and predicted phases of these elements, in the same method. Most of those were relaxed by a learned potential and then loosely by DFT, which in a few left the potential's cell as it was.", "In our tests the cohesive energies of 22 transition metals missed by 0.4 eV per atom on average, and a compound carries its elements' errors in proportion.", "The states at the Fermi level are averaged over about 0.1 eV.", "A label such as Ni1 counts that element's sites, in the structure's order."], "values": {"formation_energy_eV_per_atom": -0.261, "energy_above_hull_meV_per_atom": 18, "cohesive_energy_eV_per_atom": 3.9, "band_gap_eV": 0.0, "states_at_fermi_level_per_eV_per_atom": 0.55, "unenhanced_sommerfeld_coefficient_mJ_per_K2_per_mol_of_atoms": 1.31, "density_g_per_cm3": 8.29, "volume_Å3_per_atom": 15.38, "magnetic_order": "none", "dimensions_of_bonding": 3, "is_polar": false, "nearest_neighbours_Å": {"Ni–As": 2.34, "Ni–In": 2.63}, "neighbours": {"Ni1": "4 As at 2.40 Å, 2 Ni at 2.54 Å and 2 In at 2.72 Å", "Ni2": "2 As at 2.34 Å, 2 Ni at 2.54 Å and 4 In (2 at 2.63 and 2 at 2.65 Å)", "In": "6 Ni (2 at 2.63, 2 at 2.65 and 2 at 2.72 Å) and 4 In (2 at 3.19 and 2 at 3.32 Å)", "As": "6 Ni (2 at 2.34 and 4 at 2.40 Å) [distorted AsNi₆ trigonal prism]"}, "lowest_mixture_of_other_formulas": [{"formula": "Ni11As8", "space_group": "P4_12_12", "share_of_atoms": 0.5, "formation_energy_eV_per_atom": -0.309, "structure_is_from": "the Materials Project"}, {"formula": "NiIn", "space_group": "P6/mmm", "share_of_atoms": 0.421, "formation_energy_eV_per_atom": -0.222, "structure_is_from": "the Materials Project"}, {"formula": "InAs", "space_group": "F-43m", "share_of_atoms": 0.079, "formation_energy_eV_per_atom": -0.39, "structure_is_from": "the Materials Project"}], "energy_above_that_mixture_meV_per_atom": 18}, "structure": {"cell": {"a": 7.507, "b": 6.463, "c": 5.07}, "sites": [["Ni", "4c", 0.0933, 0.25, 0], ["Ni", "4c", 0.6687, 0.25, 0], ["In", "4d", 0.3863, 0.1007, 0.25], ["As", "4d", 0.1256, 0.5624, 0.25]], "relaxed_in": "r²SCAN", "before_relaxation": {"source": "a calculated one from the Alexandria database", "space_group": "P2_1/c", "cell": {"a": 7.407, "b": 6.263, "c": 5.401, "beta": 90.05}, "sites": [["Ni", "4e", 0.0883, 0.2046, 0.4957], ["Ni", "4e", 0.3243, 0.7206, 0.0088], ["In", "4e", 0.3868, 0.1089, 0.2247], ["As", "4e", 0.1239, 0.5599, 0.2993]]}}, "notes_on_the_results": {"notes": ["DFT reaches this structure both by itself and after a learned potential has taken the relaxation's first steps. No distortion of lower symmetry was looked for, except any that an order of spins or orbitals brings, so the crystal may be unstable against one.", "The crystal's relaxation began in space group P2_1/c with 16 atoms in the primitive cell, and ended within 0.03 Å of the higher symmetry of space group Pbcm.", "Through its 4 As, Ni1 shares edges with 5 Ni, and corners with 10 Ni (Ni–As–Ni 103 to 142°). Through its 2 As, Ni2 shares an edge with 1 Ni, and corners with 8 Ni (Ni–As–Ni 66 to 142°). That count leaves out In.", "The formation energy is relative to ferromagnetic fcc Ni, tetragonal In and black As (not its usual form).", "Another structure of this formula, one from Alexandria in space group P2_1/c, lies 2 meV per atom above the crystal, which counts as a tie, and has nearly the same volume.", "No lower state came from starting with parallel or opposed spins."]}, "run_times": {"relaxation_and_ground_state": ["The learned potential PET-OMat, first guess at the structure, which DFT may not use (16 atoms): 10 s on 4 vCPUs (AMD EPYC).", "r²SCAN single point, 10 runs (16 atoms): from 17 s (40 k-points, spin-polarised) to 2.0 min (144 k-points, spin-polarised, light settings) on 4 vCPUs, summing to 11 min.", "r²SCAN single point, 2 runs (16 atoms, 144 k-points, spin-polarised, light settings): 3 s each on one H100 GPU.", "r²SCAN single point (16 atoms, 144 k-points, spin-polarised, light settings): 37 s on 16 vCPUs (AMD EPYC).", "r²SCAN relaxation, 3 runs (16 atoms, 144 k-points): from 20 s (8 steps) to 51 s (6 steps) on 16 vCPUs, summing to 92 s.", "r²SCAN relaxation, 3 runs (16 atoms): from 29 s (60 k-points, 5 steps) to 2.4 min (350 k-points, 6 steps) on 4 vCPUs (Intel Xeon), summing to 4.3 min.", "r²SCAN single point with band energies (16 atoms, 200 k-points, bands at 270 k-points): 70 s on 4 vCPUs (AMD EPYC 9R45).", "Together these used 1.7 vCPU-hours and 7 s of an H100."]}}